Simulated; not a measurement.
{"formula": "Na2AgRhBr6", "space_group": "R3", "property": "effective masses", "method": {"name": "r²SCAN+rVV10 without spin–orbit coupling or phonons, as the bare bands' conductivity masses, averaged over each edge's carriers at 300 K", "program": "The DFT code and BoltzTraP2 26.3.1"}, "notes": ["A carrier's mass is the harmonic mean over directions.", "The distance to the next band is the least at one k-point, among the states within 0.1 eV of the edge.", "Coordinates of k are in the reciprocal axes of the conventional cell.", "The remaining notes are on the crystal's structure and ground state.", "r²SCAN+rVV10 puts Cu's and Ag's filled d levels too high, so such a compound's gap is typically 1 to 2 eV too narrow, and can close."], "caution": "Some of these results are doubtful; see the notes after them.", "structure": {"cell": {"a": 7.05, "c": 18.04}, "sites": [["Na", "3a", 0, 0, 0], ["Na", "3a", 0, 0, 0.487], ["Ag", "3a", 0, 0, 0.1982], ["Rh", "3a", 0, 0, 0.691], ["Br", "9b", 0.0212, 0.3979, 0.437], ["Br", "9b", 0.0612, 0.6968, 0.2761]], "relaxed_in": "r²SCAN+rVV10", "starting_structure": "a calculated one from the Alexandria database"}, "values": {"electron_mass_mₑ": 1.3, "electron_masses_by_direction_mₑ": {"in the ab plane": 1.6, "along c": 0.91}, "electron_density_of_states_mass_mₑ": 3.1, "effective_density_of_conduction_states_at_300_K_per_cm3": 1.4e+20, "conduction_bottom_at": "zone-boundary point k = (0, 0.5, 1)", "distance_to_the_next_conduction_band_eV": 0.64, "hole_mass_mₑ": 4.6, "hole_masses_by_direction_mₑ": {"in the ab plane": 4.5, "along c": 4.8}, "hole_density_of_states_mass_mₑ": 8.1, "effective_density_of_valence_states_at_300_K_per_cm3": 5.8e+20, "valence_top_at": "zone-boundary point k = (0, 0.5, 1)", "distance_to_the_next_valence_band_eV": 0.06}, "ground_state": {"method": "r²SCAN+rVV10", "program": "dft", "energy_above_hull_meV_per_atom": 53, "magnetic_order": "none"}, "notes_on_the_results": {"notes": ["HSE06 puts the valence top at zone-boundary point k = (0.5, 0, 0.5), so the holes' masses may differ from these."], "on_the_method": {"known_error": "We have no test on bands as narrow as its holes', whose masses depend strongly on the functional, and whose real carriers often hop as small polarons."}}, "run_times": {"this_property": ["r²SCAN+rVV10 single point with band energies (10 atoms, 50 k-points, bands at 40 k-points): 27 s on 4 vCPUs (Intel Xeon).", "r²SCAN+rVV10 single point with band energies, 4 runs (10 atoms, 50 k-points): from 11 s (bands at 271 k-points) to 37 s (bands at 320 k-points) on 16 vCPUs (Intel Xeon), summing to 97 s.", "BoltzTraP2, band interpolation and Boltzmann transport (10 atoms, 7 bands, 548 irreducible k-points): 5 s on 4 vCPUs (AMD EPYC).", "Together these used 28 vCPU-minutes."]}}